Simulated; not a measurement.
{"material": "La₅Si₃ on InP(001)", "family": "metallic compounds on III–V and II–VI semiconductors", "design": {"semiconductor": "InP", "face": "(001)", "contact": "La5Si3"}, "name": "La₅Si₃ on InP(001)", "semiconductor": "InP", "semiconductor_face": "(001)", "contact": "La5Si3", "contact_structure": "relaxed from COD 1531377", "contact_space_group": "I4/mcm", "spin": "none, so any magnetic order is left out", "terminating_element": null, "segregated_element": null, "method": "Periodic cells of alternating semiconductor and contact, each with two interfaces and its own orientation of the contact, which takes the strain. The learned potential PET-MAD chose each cell's endings and arrangement. Our DFT code then relaxed all but the semiconductor's middle in r²SCAN (PAW, 480 eV). A barrier joins r²SCAN's Fermi level to the bulk's HSE06 band edges through the electrostatic potential in that middle, with spin–orbit coupling in the valence edge. It and the interface energy are means of the cell's two interfaces. The interface energy is against the bulk semiconductor and the strained contact, whose strain energy is the learned potential's, at the chemical potentials given, and against the pure element for any added atoms. A relaxation has settled once its forces are under 0.12 eV/Å and the next step promises under 0.03 eV, or once they are under 0.35 eV/Å and two steps have gained under 0.03 eV.", "check_against_measurements": {"summary": "This method failed its comparison with measurements on such contacts. Against 47 published barriers of cleanly laid contacts on III–V crystals, nearly all pure metals and two on an antimony-covered face, it was 0.30 eV off (root mean square), and 0.19 eV too low on average. The difference between two contacts on one crystal was 0.22 eV off, which is worse than the 0.17 eV of predicting none, though the difference between two semiconductors under one metal did beat that. These compounds, the ordered alloys and interface energies are unchecked. So these values are this method's, and aren't known to be a real contact's.", "properties": {}}, "notes": ["every interface is clean and at 0 K; the search lets the outer 3 to 4 Å of each crystal mix, which for a reactive metal can take up most or all of the contact, as that may be only 11 Å thick", "the search is short and can miss the lowest arrangement, and the barriers have no image lowering or band bending", "the k-mesh is shifted to leave out the zone's centre, so states at a band's very edge aren't sampled; a negative barrier means that the Fermi level lies in the band, and its size is rough", "VASP supplied the band edges' small steps from the k-mesh to the true extrema, and the spin–orbit shift"], "caution": "Some of these results are doubtful; see the notes after them.", "electron_barrier_eV": 0.1, "hole_barrier_eV": 1.23, "hse06_band_gap_eV": 1.34, "interface_energy_J_per_m2": -1.73, "values_are": "means over the cells", "cells_without_a_result": 0, "barrier_standard_error_eV": 0.1, "barrier_standard_error_is": "from the 0.14 eV by which such a contact's cells usually scatter", "chemical_potentials_against_the_elements_eV": {"In": -0.38, "P": -0.38, "La": -0.54, "Si": -0.9}, "cells": [{"contact_face": "(001)", "contact_strains_percent": [3.6, 3.6], "area_angstrom2": 69.7, "formula": "In32La28P38Si14", "electron_barrier_eV": 0.12, "hole_barrier_eV": 1.21, "interface_energy_J_per_m2": -1.85, "rough_electron_barriers_at_the_semiconductors_upper_and_lower_faces_from_the_field_in_its_middle_eV": [0.03, 0.21], "k_mesh": [4, 4, 1], "largest_force_eV_per_angstrom": 0.102, "relaxation_settled": true, "thickest_mixed_layer_angstrom": 2.5, "contact_atoms": 42, "contact_atoms_over_3.6_angstrom_from_the_semiconductors": 22, "structure_from_the_learned_potential": {"lattice_angstrom": [[8.349, 0.0, 0.0], [0.0, 8.349, 0.0], [-0.137, 3.389, 43.222]], "species": ["La", "La", "La", "La", "Si", "Si", "P", "P", "P", "La", "La", "P", "La", "P", "La", "In", "In", "In", "In", "P", "P", "P", "P", "In", "In", "In", "In", "P", "P", "P", "P", "In", "In", "In", "In", "P", "P", "P", "P", "In", "In", "In", "In", "P", "P", "P", "P", "In", "In", "In", "In", "P", "P", "P", "P", "In", "In", "In", "In", "P", "P", "P", "P", "In", "In", "In", "In", "P", "P", "P", "P", "In", "In", "In", "In", "La", "La", "La", "P", "La", "P", "P", "P", "P", "Si", "Si", "La", "La", "La", "La", "La", "La", "Si", "Si", "Si", "Si", "La", "La", "La", "La", "Si", "Si", "La", "La", "La", "La", "La", "La", "Si", "Si", "Si", "Si"], "cartesian_positions_angstrom": [[7.876, 1.72, -16.323], [2.57, 4.635, -16.317], [3.501, 0.618, -15.978], [6.351, 6.22, -15.757], [5.354, 3.197, -15.507], [0.921, 7.064, -15.389], [1.61, 2.512, -14.407], [5.806, 1.283, -14.208], [2.76, 6.686, -14.039], [0.632, 4.828, -12.957], [0.071, 0.359, -12.855], [6.394, 6.316, -12.732], [4.669, 3.948, -12.741], [2.459, 2.113, -12.397], [4.313, 8.195, -11.785], [6.602, 2.196, -10.508], [1.88, 6.205, -10.339], [7.181, 6.163, -10.249], [1.16, 2.218, -10.104], [6.266, 8.32, -9.051], [2.174, 0.066, -8.972], [6.255, 4.185, -8.865], [2.019, 4.198, -8.734], [4.172, 4.161, -7.384], [4.229, 8.344, -7.422], [-0.071, 4.18, -7.269], [0.014, 8.34, -7.459], [4.176, 6.264, -5.927], [4.192, 2.067, -5.922], [-0.008, 6.308, -5.897], [-0.005, 2.04, -5.906], [6.262, 2.087, -4.428], [6.262, 6.262, -4.428], [2.087, 2.087, -4.428], [2.087, 6.262, -4.428], [6.262, 4.174, -2.952], [6.262, 0.0, -2.952], [2.087, 4.174, -2.952], [2.087, 0.0, -2.952], [0.0, 8.349, -1.476], [0.0, 4.174, -1.476], [4.174, 8.349, -1.476], [4.174, 4.174, -1.476], [0.0, 2.087, 0.0], [0.0, 6.262, 0.0], [4.174, 2.087, 0.0], [4.174, 6.262, 0.0], [2.087, 6.262, 1.476], [2.087, 2.087, 1.476], [6.262, 6.262, 1.476], [6.262, 2.087, 1.476], [2.087, 0.0, 2.952], [2.087, 4.174, 2.952], [6.262, 0.0, 2.952], [6.262, 4.174, 2.952], [4.174, 4.174, 4.428], [4.174, 8.349, 4.428], [0.0, 4.174, 4.428], [0.0, 0.0, 4.428], [4.14, 6.274, 5.923], [4.142, 2.075, 5.912], [0.028, 6.275, 5.922], [0.04, 2.075, 5.915], [6.263, 2.01, 7.307], [6.258, 6.248, 7.325], [2.095, 2.117, 7.451], [2.082, 6.258, 7.449], [6.249, 4.136, 8.698], [2.105, 4.214, 9.024], [6.251, 8.288, 8.919], [2.108, 8.343, 9.037], [8.29, 0.813, 10.214], [4.26, 0.876, 10.26], [8.191, 3.898, 10.368], [4.352, 3.887, 10.435], [2.146, 6.316, 11.738], [6.297, 6.278, 12.244], [2.107, 2.153, 12.582], [0.094, -0.169, 12.671], [6.437, 2.076, 12.804], [4.149, -0.052, 12.692], [4.144, 5.378, 13.845], [0.239, 4.302, 13.932], [4.277, 3.222, 14.334], [5.198, 6.639, 15.419], [0.626, 2.448, 15.269], [7.914, -0.43, 15.743], [2.389, 4.936, 16.049], [6.508, 3.983, 16.142], [3.629, 0.938, 15.957], [0.862, 2.304, 18.33], [5.071, 6.666, 18.355], [5.943, 1.474, 18.147], [8.327, 5.689, 18.175], [1.784, 7.485, 18.072], [4.092, 3.28, 18.267], [6.539, 3.873, 20.148], [3.54, 0.882, 20.149], [2.329, 5.104, 20.164], [7.746, -0.301, 20.146], [0.859, 2.383, 21.54], [5.052, 6.568, 21.538], [2.392, -0.263, 22.889], [3.577, 3.859, 22.915], [7.704, 5.051, 22.883], [6.506, 0.937, 22.964], [5.09, 6.664, 24.718], [0.782, 2.351, 24.757], [1.789, 5.641, 24.781], [4.115, 1.551, 24.984], [5.917, 3.329, 24.947], [8.345, 7.461, 24.791]]}, "structure_relaxed_in_r2scan": {"lattice_angstrom": [[8.349, 0.0, 0.0], [0.0, 8.349, 0.0], [-0.149, 3.406, 43.327]], "species": ["La", "La", "La", "La", "Si", "Si", "P", "P", "P", "La", "La", "P", "La", "P", "La", "In", "In", "In", "In", "P", "P", "P", "P", "In", "In", "In", "In", "P", "P", "P", "P", "In", "In", "In", "In", "P", "P", "P", "P", "In", "In", "In", "In", "P", "P", "P", "P", "In", "In", "In", "In", "P", "P", "P", "P", "In", "In", "In", "In", "P", "P", "P", "P", "In", "In", "In", "In", "P", "P", "P", "P", "In", "In", "In", "In", "La", "La", "La", "P", "La", "P", "P", "P", "P", "Si", "Si", "La", "La", "La", "La", "La", "La", "Si", "Si", "Si", "Si", "La", "La", "La", "La", "Si", "Si", "La", "La", "La", "La", "La", "La", "Si", "Si", "Si", "Si"], "cartesian_positions_angstrom": [[7.858, 1.71, -16.386], [2.526, 4.652, -16.377], [3.491, 0.628, -16.127], [6.373, 6.166, -15.792], [5.322, 3.188, -15.572], [0.879, 7.127, -15.449], [1.556, 2.558, -14.417], [5.749, 1.291, -14.272], [2.724, 6.784, -14.129], [0.751, 4.95, -12.977], [-0.016, 0.419, -12.913], [6.418, 6.288, -12.742], [4.789, 3.812, -12.722], [2.422, 2.145, -12.43], [4.24, 8.143, -11.997], [6.591, 2.131, -10.436], [1.924, 6.22, -10.299], [7.226, 6.192, -10.222], [1.169, 2.191, -10.096], [6.292, 8.302, -8.988], [2.138, 0.064, -8.908], [6.276, 4.182, -8.88], [2.022, 4.178, -8.737], [4.183, 4.165, -7.4], [4.221, 8.35, -7.415], [-0.06, 4.174, -7.276], [0.018, 8.334, -7.419], [4.177, 6.262, -5.918], [4.193, 2.08, -5.91], [-0.005, 6.292, -5.875], [-0.01, 2.046, -5.882], [6.262, 2.087, -4.428], [6.262, 6.262, -4.428], [2.087, 2.087, -4.428], [2.087, 6.262, -4.428], [6.262, 4.174, -2.952], [6.262, 0.0, -2.952], [2.087, 4.174, -2.952], [2.087, 0.0, -2.952], [0.0, 8.349, -1.476], [0.0, 4.174, -1.476], [4.174, 8.349, -1.476], [4.174, 4.174, -1.476], [0.0, 2.087, 0.0], [0.0, 6.262, 0.0], [4.174, 2.087, 0.0], [4.174, 6.262, 0.0], [2.087, 6.262, 1.476], [2.087, 2.087, 1.476], [6.262, 6.262, 1.476], [6.262, 2.087, 1.476], [2.087, 0.0, 2.952], [2.087, 4.174, 2.952], [6.262, 0.0, 2.952], [6.262, 4.174, 2.952], [4.174, 4.174, 4.428], [4.174, 8.349, 4.428], [0.0, 4.174, 4.428], [0.0, 0.0, 4.428], [4.149, 6.274, 5.913], [4.145, 2.068, 5.888], [0.017, 6.274, 5.915], [0.038, 2.073, 5.892], [6.264, 2.005, 7.293], [6.255, 6.241, 7.353], [2.095, 2.107, 7.429], [2.083, 6.254, 7.442], [6.25, 4.107, 8.686], [2.107, 4.185, 8.96], [6.266, 8.308, 8.924], [2.111, 8.352, 9.013], [8.319, 0.865, 10.185], [4.252, 0.902, 10.221], [8.22, 3.979, 10.335], [4.332, 3.919, 10.388], [2.155, 6.351, 11.866], [6.324, 6.311, 12.27], [2.14, 2.196, 12.6], [0.117, -0.098, 12.696], [6.517, 2.181, 12.765], [4.188, -0.014, 12.67], [4.168, 5.328, 13.825], [0.265, 4.284, 13.942], [4.307, 3.196, 14.346], [5.181, 6.642, 15.374], [0.635, 2.448, 15.299], [7.884, -0.4, 15.776], [2.389, 4.916, 16.085], [6.52, 3.95, 16.198], [3.596, 0.926, 15.997], [0.874, 2.251, 18.321], [5.09, 6.67, 18.325], [5.949, 1.438, 18.173], [8.318, 5.682, 18.189], [1.806, 7.486, 18.086], [4.056, 3.283, 18.286], [6.534, 3.896, 20.147], [3.51, 0.874, 20.166], [2.323, 5.078, 20.156], [7.748, -0.323, 20.144], [0.83, 2.386, 21.563], [5.052, 6.545, 21.558], [2.372, -0.27, 22.933], [3.56, 3.893, 22.94], [7.683, 5.048, 22.948], [6.48, 0.948, 23.0], [5.05, 6.698, 24.773], [0.782, 2.362, 24.793], [1.793, 5.633, 24.84], [4.091, 1.547, 25.013], [5.928, 3.325, 24.969], [8.324, 7.477, 24.842]]}}, {"contact_face": "(101)", "contact_strains_percent": [4.2, 3.6], "area_angstrom2": 69.7, "formula": "In32La25P37Si12", "electron_barrier_eV": 0.08, "hole_barrier_eV": 1.25, "interface_energy_J_per_m2": -1.62, "rough_electron_barriers_at_the_semiconductors_upper_and_lower_faces_from_the_field_in_its_middle_eV": [-0.01, 0.17], "k_mesh": [4, 4, 1], "largest_force_eV_per_angstrom": 0.105, "relaxation_settled": true, "thickest_mixed_layer_angstrom": 4.8, "contact_atoms": 37, "contact_atoms_over_3.6_angstrom_from_the_semiconductors": 15, "structure_from_the_learned_potential": {"lattice_angstrom": [[-8.349, 0.0, 0.0], [-4.174, -8.349, 0.0], [6.181, 3.017, 40.683]], "species": ["Si", "La", "La", "Si", "P", "P", "La", "La", "P", "P", "La", "La", "In", "In", "In", "In", "P", "P", "P", "P", "In", "In", "In", "In", "P", "P", "P", "P", "In", "In", "In", "In", "P", "P", "P", "P", "In", "In", "In", "In", "P", "P", "P", "P", "In", "In", "In", "In", "P", "P", "P", "P", "In", "In", "In", "In", "P", "P", "P", "P", "In", "In", "In", "In", "P", "P", "P", "P", "La", "In", "In", "In", "La", "In", "P", "P", "La", "P", "La", "Si", "P", "La", "P", "La", "Si", "Si", "La", "La", "La", "Si", "La", "Si", "La", "Si", "La", "La", "La", "Si", "La", "Si", "La", "Si", "La", "La", "La", "Si"], "cartesian_positions_angstrom": [[-2.504, -3.468, -15.423], [-8.368, -5.721, -14.903], [-8.235, -1.668, -14.715], [-6.037, -7.67, -14.275], [-6.305, -3.678, -14.046], [-10.635, -7.621, -14.169], [-4.237, -1.276, -13.465], [-4.116, -5.353, -13.19], [-1.889, -3.264, -13.13], [-7.035, -6.937, -12.378], [-0.446, -0.37, -11.582], [-8.173, -4.307, -11.36], [-5.916, -1.996, -10.53], [-10.748, -6.329, -10.488], [-2.929, -2.232, -10.439], [-5.489, -6.126, -10.071], [-1.982, -0.057, -8.957], [-10.455, -4.205, -8.939], [-6.33, -4.062, -8.86], [-6.316, -0.002, -8.885], [0.009, -0.051, -7.342], [-4.15, 0.029, -7.492], [-8.423, -4.178, -7.354], [-4.171, -4.152, -7.347], [-4.18, -6.271, -5.916], [-8.345, -6.282, -5.934], [-8.35, -2.116, -5.882], [-4.166, -2.036, -5.937], [-6.262, -2.087, -4.428], [-2.087, -2.087, -4.428], [-6.262, -6.262, -4.428], [-10.436, -6.262, -4.428], [-10.436, -8.349, -2.952], [-6.262, -8.349, -2.952], [-6.262, -4.174, -2.952], [-2.087, -4.174, -2.952], [-4.174, -4.174, -1.476], [-8.349, -4.174, -1.476], [0.0, 0.0, -1.476], [-4.174, 0.0, -1.476], [-4.174, -2.087, 0.0], [-8.349, -2.087, 0.0], [-4.174, -6.262, 0.0], [-8.349, -6.262, 0.0], [-10.436, -6.262, 1.476], [-6.262, -6.262, 1.476], [-6.262, -2.087, 1.476], [-2.087, -2.087, 1.476], [-2.087, -4.174, 2.952], [-6.262, -4.174, 2.952], [-10.436, -8.349, 2.952], [-6.262, -8.349, 2.952], [-4.174, 0.0, 4.428], [0.0, 0.0, 4.428], [-4.174, -4.174, 4.428], [-8.349, -4.174, 4.428], [-8.285, -6.269, 5.96], [-4.193, -6.28, 5.901], [-4.235, -2.064, 5.94], [-8.338, -2.085, 5.885], [-2.059, -2.024, 7.277], [-6.36, -2.081, 7.433], [-10.438, -6.393, 7.318], [-6.197, -6.242, 7.502], [-6.124, -4.146, 9.043], [-6.206, 0.012, 9.022], [-2.366, -4.216, 8.706], [-6.154, -8.37, 9.07], [-4.074, -2.066, 9.921], [-8.535, -4.04, 9.94], [-8.218, -1.032, 10.56], [-7.862, -7.144, 10.819], [-2.83, -5.807, 11.292], [-5.779, -0.569, 12.234], [-3.991, -3.226, 12.619], [-5.284, -6.817, 12.635], [-6.888, -4.268, 12.624], [-9.427, -6.262, 13.701], [-3.009, -0.273, 13.933], [-5.261, -2.316, 14.385], [-0.762, -2.44, 14.387], [-11.728, -8.31, 14.752], [-5.508, -6.07, 14.726], [-2.986, -4.327, 15.196], [-9.099, -6.755, 15.885], [-1.455, -1.688, 16.413], [-7.421, -3.867, 16.38], [-4.723, -1.402, 17.161], [-6.122, -7.107, 17.395], [-7.92, -0.956, 17.825], [-10.498, -6.551, 18.445], [-4.692, -4.435, 18.659], [-2.011, -2.602, 19.269], [-7.96, -8.219, 19.731], [-6.17, -2.036, 20.237], [-4.695, -8.204, 20.673], [-7.366, -5.258, 20.632], [-9.82, -7.446, 21.303], [-3.293, -4.71, 21.57], [-0.501, -2.728, 22.176], [-7.373, -9.017, 22.64], [-5.647, -6.308, 23.024], [-11.626, -8.497, 23.882], [-8.981, -5.637, 23.713], [-6.063, -3.405, 24.117], [-3.76, -5.482, 24.501]]}, "structure_relaxed_in_r2scan": {"lattice_angstrom": [[-8.349, 0.0, 0.0], [-4.174, -8.349, 0.0], [6.187, 3.067, 40.806]], "species": ["Si", "La", "La", "Si", "P", "P", "La", "La", "P", "P", "La", "La", "In", "In", "In", "In", "P", "P", "P", "P", "In", "In", "In", "In", "P", "P", "P", "P", "In", "In", "In", "In", "P", "P", "P", "P", "In", "In", "In", "In", "P", "P", "P", "P", "In", "In", "In", "In", "P", "P", "P", "P", "In", "In", "In", "In", "P", "P", "P", "P", "In", "In", "In", "In", "P", "P", "P", "P", "La", "In", "In", "In", "La", "In", "P", "P", "La", "P", "La", "Si", "P", "La", "P", "La", "Si", "Si", "La", "La", "La", "Si", "La", "Si", "La", "Si", "La", "La", "La", "Si", "La", "Si", "La", "Si", "La", "La", "La", "Si"], "cartesian_positions_angstrom": [[-2.517, -3.517, -15.498], [-8.374, -5.732, -14.964], [-8.246, -1.682, -14.782], [-6.014, -7.696, -14.294], [-6.312, -3.661, -14.006], [-10.612, -7.622, -14.243], [-4.242, -1.31, -13.445], [-4.105, -5.402, -13.198], [-1.892, -3.356, -13.278], [-7.066, -6.931, -12.423], [-0.497, -0.363, -11.546], [-8.134, -4.269, -11.483], [-5.86, -1.998, -10.49], [-10.722, -6.322, -10.475], [-2.832, -2.205, -10.43], [-5.516, -6.124, -10.034], [-1.992, -0.006, -8.888], [-10.485, -4.2, -8.901], [-6.339, -4.054, -8.861], [-6.288, 0.002, -8.861], [0.024, -0.04, -7.339], [-4.147, 0.047, -7.479], [-8.434, -4.179, -7.36], [-4.184, -4.153, -7.352], [-4.178, -6.263, -5.892], [-8.348, -6.271, -5.904], [-8.352, -2.112, -5.871], [-4.174, -2.032, -5.924], [-6.262, -2.087, -4.428], [-2.087, -2.087, -4.428], [-6.262, -6.262, -4.428], [-10.436, -6.262, -4.428], [-10.436, -8.349, -2.952], [-6.262, -8.349, -2.952], [-6.262, -4.174, -2.952], [-2.087, -4.174, -2.952], [-4.174, -4.174, -1.476], [-8.349, -4.174, -1.476], [0.0, 0.0, -1.476], [-4.174, 0.0, -1.476], [-4.174, -2.087, 0.0], [-8.349, -2.087, 0.0], [-4.174, -6.262, 0.0], [-8.349, -6.262, 0.0], [-10.436, -6.262, 1.476], [-6.262, -6.262, 1.476], [-6.262, -2.087, 1.476], [-2.087, -2.087, 1.476], [-2.087, -4.174, 2.952], [-6.262, -4.174, 2.952], [-10.436, -8.349, 2.952], [-6.262, -8.349, 2.952], [-4.174, 0.0, 4.428], [0.0, 0.0, 4.428], [-4.174, -4.174, 4.428], [-8.349, -4.174, 4.428], [-8.28, -6.259, 5.94], [-4.196, -6.274, 5.894], [-4.218, -2.071, 5.909], [-8.326, -2.083, 5.86], [-2.042, -2.04, 7.261], [-6.345, -2.05, 7.409], [-10.43, -6.364, 7.321], [-6.2, -6.233, 7.511], [-6.177, -4.111, 9.012], [-6.179, 0.049, 9.019], [-2.358, -4.2, 8.714], [-6.169, -8.409, 8.991], [-4.102, -2.119, 9.886], [-8.569, -3.94, 10.081], [-8.265, -0.934, 10.552], [-7.952, -7.141, 10.734], [-2.866, -5.693, 11.35], [-5.798, -0.713, 12.206], [-3.986, -3.219, 12.619], [-5.24, -6.885, 12.631], [-6.853, -4.32, 12.702], [-9.481, -6.362, 13.658], [-2.964, -0.318, 13.898], [-5.275, -2.352, 14.421], [-0.746, -2.484, 14.4], [-11.688, -8.341, 14.779], [-5.45, -6.128, 14.729], [-2.957, -4.338, 15.204], [-9.038, -6.746, 15.847], [-1.467, -1.703, 16.426], [-7.361, -3.85, 16.421], [-4.679, -1.418, 17.124], [-6.145, -7.121, 17.39], [-7.924, -0.939, 17.85], [-10.467, -6.575, 18.444], [-4.692, -4.45, 18.657], [-1.977, -2.592, 19.291], [-7.972, -8.261, 19.73], [-6.143, -2.042, 20.247], [-4.73, -8.202, 20.725], [-7.444, -5.288, 20.672], [-9.86, -7.438, 21.362], [-3.354, -4.757, 21.571], [-0.51, -2.682, 22.246], [-7.387, -8.974, 22.648], [-5.65, -6.317, 23.071], [-11.616, -8.452, 23.986], [-9.027, -5.595, 23.782], [-6.094, -3.43, 24.146], [-3.754, -5.458, 24.56]]}}], "notes_on_the_results": {"notes": ["in cells 1 and 2 the two interfaces together are rich in the semiconductor's anions, as the search could choose among a face's endings and add atoms; a real contact with fewer to draw on could have another barrier", "the chemical potentials given are in the middle of the range that the two crystals allow; the search could add or remove atoms at those, as if from a reservoir, and the interface energy includes what that gained; had the two crystals been their only source, with pure elements left over, the same cells would give about −1.2 J/m², or less if those elements reacted in turn", "at electron barriers under 0.09 eV the Fermi level is inside r²SCAN's own conduction band, whose electrons may hold the barrier up", "in all of its cells the two crystals have mixed, so the interface isn't abrupt: the barrier there is that of the mixed layer found, and not of the contact's own crystal and face, and the interface energy includes the heat of that reaction, as far as this thin cell and short search let it go"]}, "run_times": ["structure search with the learned potential PET-MAD, 2 runs (106 to 112 atoms): 540 to 716 s each on 16 vCPUs (AMD EPYC).", "r²SCAN relaxation in our DFT code, 2 runs (106 to 112 atoms): 72 to 89 s each on 16 vCPUs (AMD EPYC).", "r²SCAN single point in our DFT code (112 atoms): 622 s on 16 vCPUs (AMD EPYC).", "r²SCAN single point in our DFT code (106 atoms): 147 s on 16 vCPUs (AMD EPYC)."]}